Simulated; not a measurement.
{"formula": "Ba2BiRuO6", "space_group": "Fm-3m", "property": "Mössbauer parameters", "of": {"nucleus": "99Ru"}, "method": {"name": "r²SCAN", "program": "dft", "known_error": "In our tests its isomer shifts missed 11 measured ones by 0.06 mm/s on average, of a range of 1.9."}, "notes": ["The parameters are for atoms at rest. Velocities are for the γ ray of 89.4 keV. The coupling is eQVzz, for the excited level's tabulated quadrupole moment Q of +231 mb (Stone, IAEA, INDC(NDS)-0833, 2021).", "The hyperfine field rests on the calculated magnetic order, leaves out its orbital and dipolar parts, which can be as large, and isn't given as a value. In our tests on two oxides, with parallel spins, it was 0.9 and 2.9 times the measured one.", "The isomer shift is against Ru metal, from the density at the nucleus by a straight line that is fitted to the measured shifts of 11 sites. Four of those are complex ions, which we calculated in salts of our own choice. We haven't compared this nucleus's calculated couplings with measured ones.", "Spin–orbit coupling is left out, which can move the gradients at and beside Bi. In our tests it moved some heavy elements' by next to nothing, and Bi's in Bi₂Se₃ by over half.", "The gradients are those of the magnetic state, whose order, uneven filling of the orbitals or slight distortion can give a site a gradient or an asymmetry that the structure's symmetry forbids.", "The gradient at Ru depends on how its open d shell is filled, which spin–orbit coupling, left out here, can change. In our tests on four salts of Fe with nearly degenerate d orbitals, the splittings were mostly 1.6 to 3 times too large.", "The remaining notes are on the crystal's structure and ground state.", "With spin–orbit coupling a gap in r²SCAN is usually too narrow, so it needn't be nearer the real one than the gap without.", "The magnetic orders were compared without spin–orbit coupling, which is strong on Ru, and can change which is lowest.", "r²SCAN can choose the wrong magnetic order, or give one to a crystal that really has none."], "caution": "The crystal's structure or ground state is in some doubt; see the notes after the results.", "structure": {"cell": {"a": 8.487}, "sites": [["Ba", "8c", 0.25, 0.25, 0.25], ["Bi", "4a", 0, 0, 0], ["Ru", "4b", 0.5, 0.5, 0.5], ["O", "24e", 0.2691, 0, 0]], "relaxed_in": "r²SCAN", "starting_structure": "a calculated one from the Alexandria database"}, "values": {"sites": {"Ru": {"isomer_shift_mm_per_s": 0.01, "quadrupole_coupling_mm_per_s": 0.0, "Vzz_1e21_V_per_m2": -0.033, "asymmetry": 0, "Vzz_axis": "along ⟨100⟩ (towards a neighbouring O)", "contact_hyperfine_field_T": null}}}, "ground_state": {"method": "r²SCAN", "program": "dft", "energy_above_hull_meV_per_atom": 0, "magnetic_order": "antiferromagnetic"}, "notes_on_the_results": {"notes": ["At Ru the calculation gives a contact hyperfine field of size 52.3 T.", "By Löwdin's projections, Ru's d orbitals hold 5.95 electrons, and dxy + dx²−y² − (dxz + dyz)/2 − dz² is 0.00, with z along the axis of Vzz. These counts move charge from anions to cations, so they compare only between sites with like neighbours, and to about 0.03 electron. A positive imbalance makes Vzz more positive, but uneven p orbitals, which aren't counted, often outweigh it.", "The structure's symmetry would allow no gradient at Ru, but the magnetic order, or a distortion too slight to be shown, breaks that symmetry.", "The remaining notes are on the crystal's structure and ground state.", "Without a U, the gap in r²SCAN of a compound with moments on an open d shell can be several times too narrow."]}, "run_times": {"this_property": ["r²SCAN single point with electric field gradients (20 atoms, 108 k-points, spin-polarised): 39 s on 4 vCPUs (AMD EPYC).", "r²SCAN single point (20 atoms, 108 k-points, spin-polarised): 47 s on 4 vCPUs (AMD EPYC).", "Together these used 5.7 vCPU-minutes."]}}